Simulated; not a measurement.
{"formula": "Pt2SnSi2", "space_group": "P6_3/mmc", "property": "electron–phonon coupling and superconductivity", "method": {"name": "Harmonic phonons and their coupling to the electrons by linear response in r²SCAN, without spin–orbit coupling, and then the isotropic Eliashberg equations, with an assumed μ* of 0.13, the conventional value (arXiv:cond-mat/9604124), which we take at the phonons' root mean square energy", "program": "dft", "known_error": "In our tests on 39 superconductors it gave 0.3 to 5.5 times the measured transition temperature, and typically 1.3 times, on 20 its λ was typically 1.5 times the value inferred from experiment, and a few metals that hardly superconduct, or don't, got transitions of up to 12 K."}, "notes": ["The mesh of phonons stands for a supercell 12 Å wide. The electrons' smearing of 0.4 eV, with which the phonons were calculated, can hide a weak charge-density wave. For the sums over the Fermi surface, the phonons and their coupling were interpolated onto a much denser mesh.", "Spin–orbit coupling is left out, which may matter with Pt.", "Our own script gets the gap at 0 K, which is Δ and not 2Δ, from the isotropic transition by Mitrović's fit, the coherence length from that gap, and the penetration depth from λ and the plasma energy, as means over directions for a crystal without defects."], "caution": "Some of these results are doubtful; see the notes after them.", "values": {"electron_phonon_coupling_lambda": 0.41, "lambda_by_the_element_that_moves": {"Pt": 0.23, "Sn": 0.08, "Si": 0.1}, "three_lowest_branches_share_of_lambda_percent": 27, "most_strongly_coupled_share_of_the_zone_that_gives_half_of_lambda_percent": 34, "superconducting_temperature_K": 0.28, "superconducting_temperature_at_other_mu_star_K": {"0.10": 0.62, "0.16": 0.1}, "superconducting_temperature_anisotropic_K": 0.41, "superconducting_temperature_by_mcmillans_formula_K": 0.35, "superconducting_temperature_by_allen_and_dynes_formula_K": 0.35, "superconducting_gap_meV": 0.043, "london_penetration_depth_nm": 38, "coherence_length_nm": 3400, "sommerfeld_coefficient_with_phonon_enhancement_mJ_per_K2_per_mol_of_formula_units": 4.4, "states_of_both_spins_at_fermi_level_per_eV_per_atom": 0.26, "plasma_energy_eV": 6.1, "root_mean_square_fermi_speed_1e6_m_per_s": 0.98, "coupling_weighted_logarithmic_mean_phonon_energy_meV": 13, "coupling_weighted_root_mean_square_phonon_energy_meV": 21, "lambda_times_mean_square_phonon_energy_meV2": 180, "phonon_energy_below_which_half_of_lambda_lies_meV": 10, "highest_phonon_energy_meV": 46}, "structure": {"cell": {"a": 4.057, "c": 12.368}, "sites": [["Pt", "4f", "1/3", "2/3", 0.129], ["Sn", "2b", 0, 0, 0.25], ["Si", "4f", "1/3", "2/3", 0.5645]], "relaxed_in": "r²SCAN", "starting_structure": "a calculated one, made by putting other elements into a structure from the Materials Project or the Crystallography Open Database and relaxing it with the learned potential PET-OMat"}, "ground_state": {"method": "r²SCAN", "program": "dft", "energy_above_hull_meV_per_atom": 0, "magnetic_order": "none"}, "notes_on_the_results": {"notes": ["The anisotropic transition temperature is from equations that let the gap vary over the Fermi surface, and follow the density of states away from the Fermi level. At a quarter of that temperature, the middle 90% of the states at the Fermi level have gaps of 0.038 to 0.088 meV, a spread of 92% of their mean. With a transition under 1 K, that spread is unsure, and isn't among the values.", "With an eighth of the points on the mesh for the Fermi surface, λ comes out within 1%, and the transition within 0.1 K. The full mesh's density of states is within 3% of the converged one. The phonons' own mesh wasn't refined. The phonons were calculated directly at none of the wavevectors that would double the primitive cell, so an instability there could be missed."]}, "run_times": {"this_property": ["r²SCAN single point, 2 runs (10 atoms): 8 s (72 k-points) and 22 s (576 k-points) on 4 vCPUs (Intel Xeon).", "r²SCAN relaxation (10 atoms, 243 k-points, 3 steps): 11 s on 4 vCPUs (Intel Xeon).", "r²SCAN DFPT electron–phonon coupling with its ground state, Boltzmann resistivity and Eliashberg equations (10 atoms, 243 k-points, 9-point q-mesh, 4,608-point fine k- and q-mesh): 21 min on 60 vCPUs (Intel Xeon).", "Together these used 21 vCPU-hours."]}}